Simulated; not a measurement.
{"formula": "TiVAu", "space_group": "P4/nmm", "property": "electric field gradients and quadrupole couplings", "method": {"name": "r²SCAN", "program": "dft", "known_error": "These runs use the DFT code's usual PAW data, as the ground state did."}, "notes": ["The gradients are for atoms at rest. Vzz is the tensor's principal value of largest size. A coupling is the size of eQVzz/h, for the isotope's tabulated quadrupole moment Q (Stone, IAEA, INDC(NDS)-0833, 2021).", "Spin–orbit coupling is left out, which can move the gradients at and beside Au. In our tests it moved some heavy elements' by next to nothing, and Bi's in Bi₂Se₃ by over half.", "The gradients are those of the magnetic state, whose order, uneven filling of the orbitals or slight distortion can give a site a gradient or an asymmetry that the structure's symmetry forbids. Where it makes a site's atoms differ, the largest is given. An NQR line leaves out the hyperfine field of that order, which would split it.", "The remaining notes are on the crystal's structure and ground state.", "r²SCAN can give a metal moments that are too large, or that the real one lacks, and can choose the wrong order.", "r²SCAN's large moments on V made several metals' volumes over 5% too large in our tests."], "caution": "Some of these results are doubtful; see the notes after them.", "values": {"sites": {"Ti": {"Vzz_1e21_V_per_m2": 0.59, "asymmetry": 0.0, "isotope": "49Ti", "quadrupole_coupling_size_MHz": 3.52, "highest_NQR_line_MHz": 0.753}, "V": {"Vzz_1e21_V_per_m2": 0.71, "asymmetry": 0.0, "isotope": "51V", "quadrupole_coupling_size_MHz": 0.892, "highest_NQR_line_MHz": 0.191}, "Au": {"Vzz_1e21_V_per_m2": -18.0, "asymmetry": 0.0, "Vzz_axis": "along c (towards a neighbouring V)", "isotope": "197Au", "quadrupole_coupling_size_MHz": 238, "highest_NQR_line_MHz": 119}}}, "structure": {"origin_choice": 2, "cell": {"a": 3.314, "c": 8.826}, "sites": [["Ti", "2c", 0.25, 0.25, 0.2453], ["V", "2c", 0.25, 0.25, 0.9293], ["Au", "2c", 0.25, 0.25, 0.5967]], "relaxed_in": "r²SCAN", "starting_structure": "a calculated one from the Alexandria database"}, "ground_state": {"method": "r²SCAN", "program": "dft", "energy_above_hull_meV_per_atom": null, "magnetic_order": "antiferromagnetic"}, "notes_on_the_results": {"notes": ["By Löwdin's projections in the DFT code, Au's d orbitals hold 9.60 electrons, and dxy + dx²−y² − (dxz + dyz)/2 − dz² is +0.03, with z along the axis of Vzz. These counts move charge from anions to cations, so they compare only between sites with like neighbours, and to about 0.03 electron. A positive imbalance makes Vzz more positive, but uneven p orbitals, which aren't counted, often outweigh it.", "The gradient at Au is less sure than the known error says. Those of linear gold(I) were 11 to 38% too small, and those of square-planar gold(III) up to 1.9 mm/s off, most of all where the measured one is near zero.", "At Ti and V, a coarser mesh of k-points may change the gradient by up to a quarter, or by 0.04 × 10²¹ V/m² where it is small.", "The remaining notes are on the crystal's structure and ground state.", "We don't give the energy above the hull, which is in doubt."]}, "run_times": {"this_property": ["r²SCAN single point with electric field gradients (6 atoms, 4,056 k-points, spin-polarised): 4.2 min on 4 vCPUs (Intel Xeon).", "r²SCAN single point with electric field gradients on a coarser k-mesh as a check (6 atoms, 1,960 k-points, spin-polarised): 2.4 min on 4 vCPUs (Intel Xeon).", "r²SCAN single point, 2 runs (6 atoms, 1,024 k-points, spin-polarised): 2.5 to 3.7 min each on 4 vCPUs (AMD EPYC).", "Together these used 51 vCPU-minutes."]}}